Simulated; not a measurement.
{"formula": "HfZr3O8", "space_group": "P-1", "property": "effective masses", "method": {"name": "r²SCAN without spin–orbit coupling or phonons, as the bare bands' conductivity masses, averaged over each edge's carriers at 300 K", "program": "The DFT code and BoltzTraP2 26.3.1", "known_error": "In our tests against HSE06 with spin–orbit coupling, r²SCAN's mean masses were 8% off for the electrons of 12 semiconductors and 13% off for the holes of nine, which were mostly too light."}, "notes": ["A carrier's mass is the harmonic mean over directions.", "The distance to the next band is the least at one k-point, among the states within 0.1 eV of the edge.", "Coordinates of k are in the reciprocal axes of the conventional cell.", "The remaining notes are on the crystal's structure and ground state.", "The gap in r²SCAN is typically 20 to 30% too narrow, by our tests."], "structure": {"cell": {"a": 5.144, "b": 5.322, "c": 10.43, "alpha": 89.94, "beta": 89.92, "gamma": 80.59}, "sites": [["Hf", "2i", 0.2236, 0.2091, 0.2291], ["Zr", "2i", 0.2233, 0.2091, 0.7292], ["Zr", "2i", 0.2245, 0.7098, 0.021], ["Zr", "2i", 0.224, 0.7095, 0.5214], ["O", "2i", 0.0488, 0.9766, 0.8782], ["O", "2i", 0.0497, 0.4786, 0.8709], ["O", "2i", 0.052, 0.9795, 0.3781], ["O", "2i", 0.0527, 0.4774, 0.3706], ["O", "2i", 0.4295, 0.3435, 0.583], ["O", "2i", 0.4305, 0.3447, 0.0842], ["O", "2i", 0.4308, 0.8467, 0.1667], ["O", "2i", 0.4322, 0.8427, 0.6669]], "relaxed_in": "r²SCAN", "starting_structure": "an ordered model of a disordered alloy, made by putting other elements into a structure from the Materials Project or the Crystallography Open Database and relaxing it with the learned potential PET-OMat"}, "values": {"electron_mass_mₑ": 1.8, "electron_masses_by_direction_mₑ": {"at 9° from the normal to the bc plane": 1.2, "at 6° from the normal to the ab plane": 1.5, "at 8° from b": 7.4}, "electron_density_of_states_mass_mₑ": 2.7, "effective_density_of_conduction_states_at_300_K_per_cm3": 1.1e+20, "conduction_bottom_at": "zone-boundary point k = (0.5, 0, 0)", "distance_to_the_next_conduction_band_eV": 0.21, "hole_mass_mₑ": 2.5, "hole_masses_by_direction_mₑ": {"along c": 1.5, "at 2° from b": 2.2, "at 2° from the normal to the bc plane": 18}, "hole_density_of_states_mass_mₑ": 4.0, "effective_density_of_valence_states_at_300_K_per_cm3": 2e+20, "valence_top_at": "Γ", "distance_to_the_next_valence_band_eV": 0.13}, "ground_state": {"method": "r²SCAN", "program": "dft", "energy_above_hull_meV_per_atom": 0, "magnetic_order": "none"}, "run_times": {"this_property": ["r²SCAN single point with band energies, 5 runs (24 atoms, 40 k-points): from 17 s (bands at 98 k-points) to 29 s (bands at 320 k-points) on 16 vCPUs (AMD EPYC), summing to 1.9 min.", "BoltzTraP2, band interpolation and Boltzmann transport (24 atoms, 8 bands, 628 irreducible k-points): 8 s on 4 vCPUs (Intel Xeon).", "Together these used 31 vCPU-minutes."]}}